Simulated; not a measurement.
{"formula": "Mn(HF2)F3", "space_group": "C2/c", "property": "band gap", "method": {"name": "HSE06, without phonons or spin–orbit coupling", "program": "dft", "known_error": "In our tests on 44 magnetic insulators of 3d metals, HSE06 missed the measured gap, mostly an edge of absorption, by 0.7 eV on average, and was usually too wide."}, "notes": ["The least direct gap is taken within one spin.", "Excitations within a partly filled d shell can absorb light far below this gap.", "Coordinates of k are in the reciprocal axes of the conventional cell.", "The remaining notes are on the crystal's structure and ground state.", "r²SCAN+U+rVV10 can choose the wrong magnetic order, or give one to a crystal that really has none."], "caution": "The crystal's structure or ground state is in some doubt; see the notes after the results.", "structure": {"cell": {"a": 8.48, "b": 5.843, "c": 6.936, "beta": 117.31}, "sites": [["Mn", "4a", 0, 0, 0], ["H", "4e", 0, 0.309, 0.25], ["F", "4e", 0, 0.8808, 0.25], ["F", "8f", 0.0495, 0.2881, 0.4326], ["F", "8f", 0.2263, 0.0577, 0.1499]], "relaxed_in": "r²SCAN+U+rVV10 (U = 1.7 eV on Mn)", "starting_structure": "a calculated one from the Alexandria database"}, "values": {"band_gap_eV": 3.15, "gap_type": "indirect", "valence_top_at": "zone-boundary point k = (1, 0, 0)", "conduction_bottom_at": "zone-boundary point k = (0.5, 0.5, 0)", "least_direct_gap_eV": 3.19, "least_direct_gap_at": "zone-boundary point k = (1, 0, 0)", "sizes_of_the_largest_moments_within_atomic_spheres_μB": {"Mn": 2.43}}, "ground_state": {"method": "r²SCAN+U+rVV10", "program": "dft", "energy_above_hull_meV_per_atom": 54, "band_gap_eV": 1.59, "magnetic_order": "ferromagnetic", "kind_of_order_is_decided_in_this_method": false}, "notes_on_the_results": {"notes": ["Both edges belong to the majority spin.", "The remaining notes are on the crystal's structure and ground state.", "The magnetic order is undecided, since the lowest states are too close to rank with confidence.", "The gap depends on the order: in r²SCAN+U+rVV10 and on the same k-points, another state, with opposed spins and no net moment, has a gap that is 0.12 eV wider."]}, "run_times": {"this_property": ["HSE06 single point with band energies (14 atoms, 48 k-points, bands at 4 k-points, spin-polarised): 25 s on 16 vCPUs (Intel Xeon)."]}}